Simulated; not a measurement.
{"formula": "Sb2S3", "space_group": "C2/m", "property": "barrier to an atom's migration", "of": {"atom": "S", "mechanism": "interstitial", "path": "the easiest"}, "method": {"name": "r²SCAN+rVV10 in a supercell, on paths from nudged elastic bands in the learned potential PET-MAD", "program": "The DFT code, with UPET 0.3.1 and ASE 3.30 for the paths", "known_error": "For insulators' own interstitials we have compared only four barriers with measurements, and plain r²SCAN was 0.2 to 0.4 eV too low for F in three fluorites, and 0.06 for Ag in AgBr."}, "notes": ["The barrier is the least energy, above the lowest form of one isolated interstitial, at which the hops that were found join into an endless path. The energy to make the interstitial, its binding to other defects, and zero-point motion are left out.", "The supercell has 50 atoms and repeats every 9.5 Å, with the crystal's lattice held. The supercell is neutral, but its interstitial may pass charge to the crystal's bands, and a real one may be charged.", "The potential's own figures, the hops' lengths and the size corrections come from structures that the learned potential PET-MAD relaxed and DFT didn't. The potential was trained on r²SCAN.", "Each energy has its own size correction, for the strain between the defect and its periodic copies, which the potential finds in a cell of 300 atoms.", "An element's sites are numbered in the order in which the structure lists them.", "The search follows a limited number of forms and hops, and can miss a lower path.", "Fixed settings of the search for hops, unless a run says otherwise: BFGS relaxes the defect's forms to 0.015 eV/Å or for 150 steps, whichever comes first. Each hop is first relaxed halfway along, in up to 5 of the roomiest ways past the atoms in between. Only hops that may bear on a barrier, and a few more, get a band, by one of those ways. Another way gets one only if its middle lies below that band's top, so a lower way can be missed. A band starts with 5 to 9 images between its ends, and has springs of 1 eV/Å² and the improved tangent. FIRE moves it to 0.3 eV/Å or for 25 steps, and then, with its top image climbing and looser limits for the others, to 0.04 eV/Å or for 80 steps. A band that passes a resting place is split there. A top image that hasn't settled is then moved on its own, by BFGS. A hop is given up if its ends relax to other places, if over 0.12 eV/Å is left on its top image, or if an atom jumps over 2.2 Å between images. In a larger cell BFGS relaxes each form and saddle to 0.01 eV/Å or for 110 steps, with a saddle kept from moving along its unstable mode, or along its band if none is found. It counts as lost there if its fastest atom's distance to one of its 4 nearest neighbours changes by over 0.3 Å. Any band still running 120 minutes into the search is stopped, and so is any relaxation at 180 minutes.", "Fixed settings of the denser bands in PET-MAD: up to 12 hops that still have no saddle, and may decide the easiest path or the barrier that was asked for, get such bands from two starts, and keep the lower. Those have 7 to 35 images between their ends, whatever number the run has set, and springs of 5 eV/Å². FIRE moves them whole for up to 250 steps, and only then do their top images climb, by BFGS. They are given up 220 minutes into the search, and in this potential the search's other two limits on time are 180 minutes longer than usual.", "Fixed settings of DFT's correction of a hop: it takes up to 10 quasi-Newton steps, which start from the potential's force constants and move no atom over 0.2 Å. They end once the next is predicted to change the energy by under 0.02 eV, or 0.06 after the last that is allowed, and that change is added. A saddle whose first forces reach 0.15 eV/Å (rms) is also tested by a step off it, if any step is left.", "The values leave out spin–orbit coupling.", "The remaining notes are on the crystal's structure and ground state.", "The gap in r²SCAN+rVV10 is typically 20 to 30% too narrow, by our tests."], "caution": "Some of these results are doubtful; see the notes after them.", "values": {"barrier_eV": 0.62, "path_crosses_the_crystal": "along b", "hops_calculated_in_DFT": [{"between": "form E and form E", "length_Å": 1.38, "direction": "along b", "saddle_above_the_lowest_form_eV": 0.61}, {"between": "form C and form E", "atoms_move_by_Å": [1.51, 1.01, 0.95], "saddle_above_the_lowest_form_eV": 0.62}], "energy_above_the_lowest_form_eV": {"form A": 0.0, "form B": 0.19, "form C": 0.21, "form E": 0.53}, "neighbours_of_the_atom_that_moves_farthest": {"at_the_limiting_saddle": "1 Sb at 2.45 Å and 1 S at 2.07 Å", "nearest_other_atom_there": "S at 2.72 Å", "nearest_Sb_there_had_they_not_moved": "1.99 Å"}, "size_correction_in_the_barrier_eV": -0.06, "by_the_learned_potential_alone": {"barrier_eV": 0.59, "energies_along_the_limiting_hop_without_size_correction_eV": [0.22, 0.26, 0.46, 0.64, 0.58, 0.61, 0.51, 0.49, 0.5], "limiting_hop_bows_by_Å": 0.3}}, "structure": {"cell": {"a": 14.374, "b": 3.793, "c": 9.482, "beta": 97.82}, "sites": [["Sb", "4i", 0.0068, 0, 0.2928], ["Sb", "4i", 0.2461, 0, 0.6832], ["S", "4i", 0.1509, 0, 0.1715], ["S", "4i", 0.3533, 0, 0.5034], ["S", "4i", 0.4301, 0, 0.1468]], "relaxed_in": "r²SCAN+rVV10", "starting_structure": "a guess, made by putting other elements into another crystal's structure, and relaxing or resizing it with learned potentials"}, "ground_state": {"method": "r²SCAN+rVV10", "program": "dft", "energy_above_hull_meV_per_atom": 41, "magnetic_order": "none"}, "notes_on_the_results": {"notes": ["As the potential relaxes it, without DFT, the interstitial can rest in several forms. Form A is at (0.81, 0.50, 0.10), with 2 Sb at 2.94 Å, 1 S at 2.03 Å and 1 more S at 2.81 Å. Form B, which is 0.12 eV higher, is a pair of S atoms 2.03 Å apart, in place of one on a site of S3. Form C, which is 0.12 eV higher, is a pair of S atoms 2.03 Å apart, in place of one on a site of S3. Form D, which is 0.42 eV higher, is a pair of S atoms 2.03 Å apart, in place of one on a site of S1. Form E, which is 0.48 eV higher, is a pair of S atoms 2.07 Å apart, in place of one on a site of S1. Form G, which is 0.68 eV higher, is a pair of S atoms 1.99 Å apart, in place of one on a site of S2. Form F is 0.63 eV higher.", "The path also needs 1 other kind of hop, with a lower saddle, which this calculation left to the potential.", "The interstitial and the saddle were both started with a spin, and ended with none.", "On the potential's interstitial and saddle, r²SCAN+rVV10 found forces of 0.09 eV/Å (rms). Relaxing them in r²SCAN+rVV10 moved atoms by up to 0.09 Å. That took 1 step for the interstitial and 1 step for the saddle.", "Of 40 candidate hops, the potential has a finished band for 21. The search dropped 10 of the 40 beforehand, for lying over about 5 eV halfway or for sliding to another resting place. With no correction for the cell's size, it has the limiting hop's top at 0.64 eV. The lowest hops that this calculation left to the potential are one from form B to form C, of 1.31 Å, with its top at 0.27 eV; one from form A to form C, in which 2 atoms move together, by 1.26 and 1.07 Å, at 0.42 eV; one from form D to form E, of 0.77 Å, at 0.55 eV. Those with no finished band include one from form C to form E, in which 3 atoms move, by 2.03, 1.01 and 0.95 Å, whose roughly relaxed middle lies at 0.97 eV.", "No barrier is given for all three directions, since DFT moves the atoms at the two ends of one hop by over a third of its length in all, so one end may have slid into the other.", "For such a defect a potential can be much farther from DFT than for a simple ion in a salt. To the potential this lattice is squeezed, with a mean pressure of 0.5 GPa, which can shift its own values.", "In the supercell the potential has 0.64 eV for the saddle that limits its own easiest path, and on the same structures, with no atom moved, a second potential, PET-OMat, has 0.65 eV.", "The remaining notes are on the crystal's structure and ground state.", "Started from a learned potential's guess instead, DFT relaxes the crystal into another form, with space group C2/m and 24.91 Å³ per atom, which is 13 meV per atom lower.", "The crystal lies 41 meV per atom above another structure of this formula, one from the Materials Project in space group Pnma."]}, "run_times": {"this_property": ["The learned potential PET-MAD, relaxations and nudged elastic bands for an interstitial's hops, then single points of the smaller cell in PET-OMat (51 atoms, at least 21 paths, minima and saddles relaxed again with 301 atoms): 3.2 h on 16 vCPUs (AMD EPYC).", "The learned potential PET-MAD, finite-difference Hessian to precondition DFT's steps, 6 runs (51 atoms): 30 to 35 s each on 4 vCPUs, summing to 3.4 min.", "r²SCAN+rVV10 single point, 12 runs (51 atoms, 1 k-point, spin-polarised): 11 to 17 s each on 16 vCPUs (AMD EPYC), summing to 2.6 min.", "Together these used 52 vCPU-hours."]}}